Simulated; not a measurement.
{"formula": "Ca2Au3Ga5", "space_group": "Ibam", "property": "Bader charges", "method": {"name": "r²SCAN, with Bader's analysis of the density", "program": "our DFT code", "known_error": "In our tests on over 100 crystals, our DFT code's and VASP's mean charges of an element differed by 0.01 e in the median, and by about 0.3 e at most, in perchlorates, where our DFT code's match a calculation with all the electrons."}, "notes": ["Sites are numbered by element in the order of the structure's list, and are given only where an element's atoms differ by 0.05 e or more.", "A Bader charge is not an oxidation state: in a salt it's usually smaller, and in an alloy it also counts how the atoms share the space.", "Our own script averages the atoms' charges, and gives any maximum of the density on a bond between two like atoms of a non-metal or metalloid to those atoms.", "Electrons between the atoms, as in an electride, count as an atom's unless the density has a maximum there.", "The values leave out spin–orbit coupling."], "structure": {"cell": {"a": 11.044, "b": 11.96, "c": 6.052}, "sites": [["Ca", "8j", 0.2524, 0.1249, 0], ["Au", "4a", 0, 0, 0.25], ["Au", "8j", 0.1353, 0.3737, 0], ["Ga", "4b", 0.5, 0, 0.25], ["Ga", "8g", 0, 0.2462, 0.25], ["Ga", "8j", 0.138, 0.8763, 0]], "relaxed_in": "r²SCAN", "starting_structure": "a calculated one from the Alexandria database"}, "values": {"mean_charges_e": {"Ca": 1.45, "Au": -1.19, "Ga": 0.14}, "charges_of_unlike_sites_e": {"Au1": -0.91, "Au2": -1.33, "Ga1": 0.38, "Ga2": 0.12, "Ga3": 0.02}, "mean_basin_volumes_Å3": {"Ca": 14.4, "Au": 27.2, "Ga": 17.9}}, "ground_state": {"method": "r²SCAN", "program": "our DFT code", "energy_above_hull_meV_per_atom": 0, "magnetic_order": "none"}, "run_times": {"this_property": ["Our DFT code, r²SCAN single point with Bader charges (20 atoms, 256 k-points): 18 s on 16 vCPUs (AMD EPYC)."]}}